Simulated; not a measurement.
{"series": "On fluorinated rutile SnO₂(110), with 9.3 F per nm², one Sn atom takes one HCOO after another", "what_changes": "their number", "about": "These values are gathered from the members' own records, and the series may have further members that aren't given here. A pair of members is compared in the methods that have both. The methods disagree on it if two put it in opposite orders, each by more than any stated margin, and it's otherwise too close to tell if one is within that margin. Signs are counted likewise. A percentage is null where the mean size is within the margin. Agreement between methods doesn't show that they're right.", "quantities": [{"quantity": "the energy to take up the last ligand from its acid, in eV", "methods_and_checks": ["A model of a step in thermal atomic layer etching. Materials and reagents are varied systematically, so this pair needn't be a known or workable etch. Each value is the energy of its equation's right side less the left, so a large positive one is a very unfavourable step. What isn't in square brackets is a gas. Each gas is the one written molecule, though some would condense or form dimers, as those of Al and Ga do strongly. Plane-wave PAW DFT, with no zero-point terms. Learned potentials proposed the structures, r²SCAN+rVV10 converged them, and any other method is a single point on those. RPBE has no dispersion term, so can put a state that dispersion binds, as it does a large adsorbed molecule, far too high. This sort missed our check against the temperatures at which chlorosilanes and TiCl₄ begin to etch fluoride powders, which tests only an order. Over 17 cases, the energy of an atom's whole removal from one flat face in r²SCAN+rVV10 put 28 of 38 like pairs (74%) in the measured order, where the mark was 75% and chance gives 50%. Those cases rest on seven slabs, and no other ligand or sort of surface was tested. With two or more ligands on the atom, one search alone can miss a far lower form. "], "members": [{"member": "1", "note": "[surface] + HCOOH → [Sn with 1 HCOO] + HF. By a learned potential, the surface with 1 HCOO on its Sn atom and 1 F fewer is metastable by about 1.5 eV. Its own record lists a doubt.", "r²SCAN+rVV10": 0.1, "HSE06-D3(BJ)": 0.16, "rev-vdW-DF2": 0.11, "RPBE": 0.57, "ωB97M-V": 0.08}, {"member": "2", "note": "[Sn with 1 HCOO] + HCOOH → [Sn with 2 HCOO] + HF. With 2 HCOO, 2 of the surface's own O have changed site. That state's energy includes this, on which the methods can differ much. By a learned potential, the surface with 2 HCOO on its Sn atom and 2 F fewer is metastable by about 3.2 eV. Its own record lists a doubt.", "r²SCAN+rVV10": 0.49, "HSE06-D3(BJ)": 0.41, "rev-vdW-DF2": 0.44, "RPBE": 0.44, "ωB97M-V": 0.5}, {"member": "3", "note": "[Sn with 2 HCOO] + HCOOH → [Sn with 3 HCOO] + HF. With 2 HCOO, 2 of the surface's own O have changed site. That state's energy includes this, on which the methods can differ much. By a learned potential, the surface with 2 HCOO on its Sn atom and 2 F fewer is metastable by about 3.2 eV. Its own record lists a doubt.", "r²SCAN+rVV10": 0.46, "HSE06-D3(BJ)": 0.7, "rev-vdW-DF2": 0.43, "RPBE": 1.25, "ωB97M-V": 0.5}, {"member": "4", "note": "[Sn with 3 HCOO] + HCOOH → [Sn with 4 HCOO] + HF. With 4 HCOO, 2 of the surface's own O have changed site. That state's energy includes this, on which the methods can differ much. With 4 HCOO, the Sn atom has moved 6.0 Å from its site, and is already partly removed. By a learned potential, the surface with 4 HCOO on its Sn atom and 4 F fewer is metastable by about 4.0 eV. Its own record lists a doubt.", "r²SCAN+rVV10": 0.7, "HSE06-D3(BJ)": 0.45, "rev-vdW-DF2": 0.61, "RPBE": 0.09, "ωB97M-V": 0.58}], "agreement": {"margin": 0.03, "all methods but RPBE": {"on_each_member's_sign": {"agree": 4, "disagree": 0}, "on_each_pair's_order": {"agree": 4, "disagree": 1, "too_close_to_tell": 1}}, "all methods": {"on_each_member's_sign": {"agree": 4, "disagree": 0}, "on_each_pair's_order": {"agree": 1, "disagree": 4, "too_close_to_tell": 1}}, "HSE06-D3(BJ) against r²SCAN+rVV10": {"on_each_member's_sign": {"agree": 4, "disagree": 0}, "on_each_pair's_order": {"agree": 4, "disagree": 1, "too_close_to_tell": 1}, "mean_difference": -0.0075, "mean_absolute_difference_as_percent_of_the_mean_size": 36.0, "mean_absolute_difference_in_changes_between_members_as_percent_of_their_mean_size": 88.0}, "rev-vdW-DF2 against r²SCAN+rVV10": {"on_each_member's_sign": {"agree": 4, "disagree": 0}, "on_each_pair's_order": {"agree": 5, "disagree": 0, "too_close_to_tell": 1}, "mean_difference": -0.04, "mean_absolute_difference_as_percent_of_the_mean_size": 10.3, "mean_absolute_difference_in_changes_between_members_as_percent_of_their_mean_size": 17.5}, "ωB97M-V against r²SCAN+rVV10": {"on_each_member's_sign": {"agree": 4, "disagree": 0}, "on_each_pair's_order": {"agree": 5, "disagree": 0, "too_close_to_tell": 1}, "mean_difference": -0.0225, "mean_absolute_difference_as_percent_of_the_mean_size": 10.9, "mean_absolute_difference_in_changes_between_members_as_percent_of_their_mean_size": 27.9}, "RPBE against r²SCAN+rVV10": {"on_each_member's_sign": {"agree": 4, "disagree": 0}, "on_each_pair's_order": {"agree": 1, "disagree": 4, "too_close_to_tell": 1}, "mean_difference": 0.15, "mean_absolute_difference_as_percent_of_the_mean_size": 109.7, "mean_absolute_difference_in_changes_between_members_as_percent_of_their_mean_size": 257.9}}}, {"quantity": "the energy for the atom to leave with its ligands, in eV", "methods_and_checks": ["A model of a step in thermal atomic layer etching. Materials and reagents are varied systematically, so this pair needn't be a known or workable etch. Each value is the energy of its equation's right side less the left, so a large positive one is a very unfavourable step. What isn't in square brackets is a gas. Each gas is the one written molecule, though some would condense or form dimers, as those of Al and Ga do strongly. Plane-wave PAW DFT, with no zero-point terms. Learned potentials proposed the structures, r²SCAN+rVV10 converged them, and any other method is a single point on those. RPBE has no dispersion term, so can put a state that dispersion binds, as it does a large adsorbed molecule, far too high. This sort missed our check against the temperatures at which chlorosilanes and TiCl₄ begin to etch fluoride powders, which tests only an order. Over 17 cases, the energy of an atom's whole removal from one flat face in r²SCAN+rVV10 put 28 of 38 like pairs (74%) in the measured order, where the mark was 75% and chance gives 50%. Those cases rest on seven slabs, and no other ligand or sort of surface was tested. With two or more ligands on the atom, one search alone can miss a far lower form. "], "members": [{"member": "1", "note": "[Sn with 1 HCOO] → [vacancy] + SnF₃(HCOO). By a learned potential, the surface with 1 HCOO on its Sn atom and 1 F fewer is metastable by about 1.5 eV. Its own record lists a doubt.", "r²SCAN+rVV10": 5.62, "HSE06-D3(BJ)": 5.4, "rev-vdW-DF2": 4.4, "RPBE": 2.08, "ωB97M-V": 5.73}, {"member": "2", "note": "[Sn with 2 HCOO] → [vacancy] + SnF₂(HCOO)₂. With 2 HCOO, 2 of the surface's own O have changed site. That state's energy includes this, on which the methods can differ much. By a learned potential, the surface with 2 HCOO on its Sn atom and 2 F fewer is metastable by about 3.2 eV. Its own record lists a doubt.", "r²SCAN+rVV10": 4.79, "HSE06-D3(BJ)": 4.72, "rev-vdW-DF2": 3.69, "RPBE": 1.55, "ωB97M-V": 4.92}, {"member": "3", "note": "[Sn with 3 HCOO] → [vacancy] + SnF(HCOO)₃. By a learned potential, the surface with 3 HCOO on its Sn atom and 3 F fewer is metastable by about 3.2 eV. Its own record lists a doubt.", "r²SCAN+rVV10": 4.29, "HSE06-D3(BJ)": 4.04, "rev-vdW-DF2": 3.25, "RPBE": 0.5, "ωB97M-V": 4.42}, {"member": "4", "note": "[Sn with 4 HCOO] → [vacancy] + Sn(HCOO)₄. With 4 HCOO, 2 of the surface's own O have changed site. That state's energy includes this, on which the methods can differ much. With 4 HCOO, the Sn atom has moved 6.0 Å from its site, and is already partly removed. By a learned potential, the surface with 4 HCOO on its Sn atom and 4 F fewer is metastable by about 4.0 eV. Its own record lists a doubt.", "r²SCAN+rVV10": 3.65, "HSE06-D3(BJ)": 3.72, "rev-vdW-DF2": 2.72, "RPBE": 0.69, "ωB97M-V": 3.92}], "agreement": {"margin": 0.03, "all methods but RPBE": {"on_each_member's_sign": {"agree": 4, "disagree": 0}, "on_each_pair's_order": {"agree": 6, "disagree": 0}}, "all methods": {"on_each_member's_sign": {"agree": 4, "disagree": 0}, "on_each_pair's_order": {"agree": 5, "disagree": 1}}, "HSE06-D3(BJ) against r²SCAN+rVV10": {"on_each_member's_sign": {"agree": 4, "disagree": 0}, "on_each_pair's_order": {"agree": 6, "disagree": 0}, "mean_difference": -0.117, "mean_absolute_difference_as_percent_of_the_mean_size": 3.3, "mean_absolute_difference_in_changes_between_members_as_percent_of_their_mean_size": 17.3}, "rev-vdW-DF2 against r²SCAN+rVV10": {"on_each_member's_sign": {"agree": 4, "disagree": 0}, "on_each_pair's_order": {"agree": 6, "disagree": 0}, "mean_difference": -1.07, "mean_absolute_difference_as_percent_of_the_mean_size": 23.4, "mean_absolute_difference_in_changes_between_members_as_percent_of_their_mean_size": 14.5}, "ωB97M-V against r²SCAN+rVV10": {"on_each_member's_sign": {"agree": 4, "disagree": 0}, "on_each_pair's_order": {"agree": 6, "disagree": 0}, "mean_difference": 0.16, "mean_absolute_difference_as_percent_of_the_mean_size": 3.5, "mean_absolute_difference_in_changes_between_members_as_percent_of_their_mean_size": 7.5}, "RPBE against r²SCAN+rVV10": {"on_each_member's_sign": {"agree": 4, "disagree": 0}, "on_each_pair's_order": {"agree": 5, "disagree": 1}, "mean_difference": -3.38, "mean_absolute_difference_as_percent_of_the_mean_size": 73.7, "mean_absolute_difference_in_changes_between_members_as_percent_of_their_mean_size": 43.5}}}, {"quantity": "the energy of the whole removal from this site, in eV", "methods_and_checks": ["A model of a step in thermal atomic layer etching. Materials and reagents are varied systematically, so this pair needn't be a known or workable etch. Each value is the energy of its equation's right side less the left, so a large positive one is a very unfavourable step. What isn't in square brackets is a gas. Each gas is the one written molecule, though some would condense or form dimers, as those of Al and Ga do strongly. Plane-wave PAW DFT, with no zero-point terms. Learned potentials proposed the structures, r²SCAN+rVV10 converged them, and any other method is a single point on those. RPBE has no dispersion term, so can put a state that dispersion binds, as it does a large adsorbed molecule, far too high. This sort missed our check against the temperatures at which chlorosilanes and TiCl₄ begin to etch fluoride powders, which tests only an order. Over 17 cases, the energy of an atom's whole removal from one flat face in r²SCAN+rVV10 put 28 of 38 like pairs (74%) in the measured order, where the mark was 75% and chance gives 50%. Those cases rest on seven slabs, and no other ligand or sort of surface was tested. With two or more ligands on the atom, one search alone can miss a far lower form. "], "members": [{"member": "1", "note": "[surface] + HCOOH → [vacancy] + SnF₃(HCOO) + HF. Its own record lists a doubt.", "r²SCAN+rVV10": 5.72, "HSE06-D3(BJ)": 5.56, "rev-vdW-DF2": 4.51, "RPBE": 2.65, "ωB97M-V": 5.8}, {"member": "2", "note": "[surface] + 2 HCOOH → [vacancy] + SnF₂(HCOO)₂ + 2 HF. Its own record lists a doubt.", "r²SCAN+rVV10": 5.38, "HSE06-D3(BJ)": 5.29, "rev-vdW-DF2": 4.24, "RPBE": 2.56, "ωB97M-V": 5.5}, {"member": "3", "note": "[surface] + 3 HCOOH → [vacancy] + SnF(HCOO)₃ + 3 HF. Its own record lists a doubt.", "r²SCAN+rVV10": 5.34, "HSE06-D3(BJ)": 5.32, "rev-vdW-DF2": 4.24, "RPBE": 2.76, "ωB97M-V": 5.49}, {"member": "4", "note": "[surface] + 4 HCOOH → [vacancy] + Sn(HCOO)₄ + 4 HF. Its own record lists a doubt.", "r²SCAN+rVV10": 5.39, "HSE06-D3(BJ)": 5.44, "rev-vdW-DF2": 4.31, "RPBE": 3.05, "ωB97M-V": 5.58}], "agreement": {"margin": 0.03, "all methods but RPBE": {"on_each_member's_sign": {"agree": 4, "disagree": 0}, "on_each_pair's_order": {"agree": 4, "disagree": 0, "too_close_to_tell": 2}}, "all methods": {"on_each_member's_sign": {"agree": 4, "disagree": 0}, "on_each_pair's_order": {"agree": 2, "disagree": 3, "too_close_to_tell": 1}}, "HSE06-D3(BJ) against r²SCAN+rVV10": {"on_each_member's_sign": {"agree": 4, "disagree": 0}, "on_each_pair's_order": {"agree": 4, "disagree": 0, "too_close_to_tell": 2}, "mean_difference": -0.055, "mean_absolute_difference_as_percent_of_the_mean_size": 1.5, "mean_absolute_difference_in_changes_between_members_as_percent_of_their_mean_size": 60.9}, "rev-vdW-DF2 against r²SCAN+rVV10": {"on_each_member's_sign": {"agree": 4, "disagree": 0}, "on_each_pair's_order": {"agree": 4, "disagree": 0, "too_close_to_tell": 2}, "mean_difference": -1.13, "mean_absolute_difference_as_percent_of_the_mean_size": 20.8, "mean_absolute_difference_in_changes_between_members_as_percent_of_their_mean_size": 37.4}, "ωB97M-V against r²SCAN+rVV10": {"on_each_member's_sign": {"agree": 4, "disagree": 0}, "on_each_pair's_order": {"agree": 4, "disagree": 0, "too_close_to_tell": 2}, "mean_difference": 0.135, "mean_absolute_difference_as_percent_of_the_mean_size": 2.5, "mean_absolute_difference_in_changes_between_members_as_percent_of_their_mean_size": 31.3}, "RPBE against r²SCAN+rVV10": {"on_each_member's_sign": {"agree": 4, "disagree": 0}, "on_each_pair's_order": {"agree": 2, "disagree": 3, "too_close_to_tell": 1}, "mean_difference": -2.7, "mean_absolute_difference_as_percent_of_the_mean_size": 49.5, "mean_absolute_difference_in_changes_between_members_as_percent_of_their_mean_size": 211.3}}}]}